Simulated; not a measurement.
{"formula": "Ba3MgTiWO9", "space_group": "P6_3mc", "property": "band gap", "method": {"name": "HSE06, without phonons or spin–orbit coupling, but for the values that name the coupling", "program": "dft"}, "notes": ["The change that spin–orbit coupling makes to the gap is from HSE06 made self-consistent with it."], "structure": {"cell": {"a": 5.801, "c": 14.18}, "sites": [["Ba", "2a", 0, 0, 0], ["Ba", "2b", "1/3", "2/3", 0.146], ["Ba", "2b", "1/3", "2/3", 0.8379], ["Mg", "2a", 0, 0, 0.243], ["Ti", "2b", "1/3", "2/3", 0.6019], ["W", "2b", "1/3", "2/3", 0.4003], ["O", "6c", 0.1711, 0.8289, 0.6611], ["O", "6c", 0.1737, 0.8263, 0.331], ["O", "6c", 0.4825, 0.5175, 0.4907]], "relaxed_in": "r²SCAN", "starting_structure": "a calculated one from the Materials Project"}, "values": {"band_gap_eV": 4.34, "gap_type": "direct", "valence_top_at": "Γ", "conduction_bottom_at": "Γ", "least_direct_gap_eV": 4.34, "band_gap_with_spin_orbit_eV": 4.29, "least_direct_gap_with_spin_orbit_eV": 4.29}, "ground_state": {"method": "r²SCAN", "program": "dft", "energy_above_hull_meV_per_atom": 10, "band_gap_eV": 3.33, "band_gap_with_spin_orbit_eV": 3.26, "magnetic_order": "none"}, "notes_on_the_results": {"on_the_method": {"known_error": "In our tests on 35 oxides of early transition metals to which it gave over 4 eV, HSE06's gap was always wider than the measured one, mostly an edge of absorption, by 1.0 eV on average."}}, "run_times": {"this_property": ["HSE06 single point with band energies (30 atoms, 32 k-points, bands at 3 k-points): 1.7 min on 16 vCPUs (AMD EPYC).", "HSE06 single point (30 atoms, 18 k-points): 26 s on 16 vCPUs (AMD EPYC).", "HSE06+SOC single point (30 atoms, 18 k-points): 2.1 min on 32 vCPUs (AMD EPYC).", "Together these used 1.7 vCPU-hours."]}}